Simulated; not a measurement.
{"material": "amorphous SiO₂/largely crystalline HfO₂ with an oxide layer of 50% Pb and 50% Ti", "family": "dipole layers between amorphous silica and largely crystalline hafnia", "design": {"dopant": "Ti", "codopant": "Pb", "share": 50}, "added_cations_1e14_per_cm2": {"Pb": 3.63, "Ti": 3.63}, "method": "Learned potentials made this structure. NEP89 quenched the two films, and PET-MAD relaxed them, and then, with every mass set to 25 u, melted the middle of the stack at 5000 K, held it at 3200 K for 4.5 ps, cooled it to 1400 K in 9 ps and then to 100 K, and relaxed it. r²SCAN at 500 eV (PAW, Γ point, dipole correction) then relaxed it for up to 12 steps, towards 0.12 eV/Å. Atoms tagged 0 stayed where the potentials put them, and those tagged 2 moved as one body. The undoped stacks' and crystalline oxides' values were calculated beforehand in the DFT code, with the same PAW files. A threshold shift is the vacuum step of a blank, which is the same stack with a layer of HfO₂, less this stack's.", "check_against_measurements": "This method missed its check: for six elements, differences between mean shifts were 0.32 V off, where 0.25 was allowed and predicting no change gives 0.44. That supports a large change's direction, and not its size. The other quantities are unchecked. No measured shift was compared for Pb. Measured with Ti alone, in other stacks: about +0.25 V for 1 nm of its oxide (Maeng et al., Applied Physics Letters 96, 082905, 2010).", "limits": "There is no silicon channel, gate metal or fixed charge, and the layer was put at the interface by hand. The potentials have no explicit long-range electrostatics. PET-MAD's energies favour large dipoles more than r²SCAN's do, so it probably exaggerates differences between layers. The slab's free faces can set its gap. The melt's height is fixed by an assumed volume for each oxide, which the added thickness mostly repeats.", "note": "This is one small glass. Its step scatters from glass to glass by 0.6 to 1.2 V, depending on the layer, so only the mean of many is a prediction. A state's shares are as the DFT code divides it among the atoms, and another division would give other shares.", "zero_of_the_shifts": "The blank only adds HfO₂ to HfO₂, which should shift nothing, yet its vacuum step lies 0.26 ± 0.05 V from that of the stack with no layer, for an unknown cause. So the zero of these shifts is unsure by about that much, and those from the blank were mostly more negative than the measured ones.", "threshold_shift_of_all_cells_V": {"mean": -0.456, "standard_error": 0.061, "cells": 127, "mean_from_the_stack_with_no_layer": -0.196}, "r2SCAN": {"vacuum_step_hafnia_less_silica_eV": -0.851, "slab_gap_eV": 3.136, "highest_filled_state_shares": {"O": 0.95, "Si": 0.0, "Hf": 0.05, "Pb": 0.0, "Ti": 0.0}, "lowest_empty_state_shares": {"O": 0.18, "Si": 0.0, "Hf": 0.03, "Pb": 0.02, "Ti": 0.76}, "threshold_shift_V": -0.979, "largest_force_left_eV_per_angstrom": 0.089, "dopants": {"Pb": {"effective_coordination_number": 3.3, "oxygen_bond_angstrom": 2.349, "share_of_its_oxygens_on_Si": 0.33, "share_of_its_oxygens_on_Hf": 0.67}, "Ti": {"effective_coordination_number": 4.66, "oxygen_bond_angstrom": 1.892, "share_of_its_oxygens_on_Si": 0.29, "share_of_its_oxygens_on_Hf": 0.59}}, "Si_O_Si_bridges": 43, "oxygens_on_one_Si": 10, "O_O_bonds": 0}, "structure_from_the_learned_potentials": {"cell_angstrom": [10.5, 10.5, 29.0], "elements": "O O Si O O Si O O O O Si Si O Si O O Si Si Si O Si O O O Si Si O O O O Si Si O O O O Si O O O O O Si O Si Si O Si O O O O Si O O O O O O O O Si O Si Si Si O O Si O O O O O Hf O O O O O O Hf Hf Hf Hf O Hf Hf O O O O O O O Hf O Hf O O O O O O Hf O Hf Hf O O Hf O Hf O O O O O Hf Hf Hf O O Hf O O O Hf O O O Hf Hf O O Hf O O O O Hf Hf O O O Pb Pb Pb O O Ti O O O O O Ti O Ti Pb Ti O O O", "tags": "10011100110111100111001010010100011010000001010000110001011001111111010121122121211112211111222221211221122211222122111111112222111221221211222211111111111111111111", "positions_angstrom": [[10.182, 5.016, 10.526], [4.109, 6.675, 7.265], [1.584, 4.051, 7.788], [9.489, 9.96, 11.736], [7.573, 5.785, 10.814], [1.178, 4.438, 10.742], [2.352, 7.379, 5.512], [8.678, 5.124, 7.405], [5.722, 1.306, 9.521], [8.295, 3.14, 9.342], [1.629, 8.667, 6.232], [9.11, 5.908, 11.384], [3.116, 1.416, 15.489], [2.311, 8.661, 9.356], [3.183, 9.512, 13.759], [1.655, 8.47, 7.858], [7.398, 9.168, 8.321], [3.373, 6.398, 11.208], [7.948, 10.269, 11.292], [1.308, 7.436, 17.809], [3.836, 0.393, 6.09], [2.869, 3.189, 7.32], [2.204, 5.341, 11.621], [0.127, 3.354, 7.624], [2.747, 0.677, 16.886], [7.943, 5.652, 6.041], [7.91, 9.407, 5.221], [0.992, 9.05, 10.211], [6.96, 10.434, 7.401], [2.9, 7.242, 9.914], [5.672, 6.67, 7.685], [6.789, 10.482, 5.78], [5.194, 10.15, 5.54], [3.557, 9.713, 9.621], [3.462, 7.316, 12.543], [5.534, 3.272, 6.446], [0.012, 8.74, 11.456], [0.074, 8.82, 5.744], [6.182, 8.06, 8.38], [6.534, 6.389, 6.353], [7.602, 4.289, 5.169], [2.514, 9.981, 5.838], [3.943, 3.288, 6.09], [6.916, 9.757, 12.386], [9.007, 8.393, 5.947], [2.387, 8.12, 13.439], [3.984, 0.674, 7.695], [2.973, 6.073, 6.259], [8.116, 2.613, 7.072], [3.692, 1.853, 5.336], [3.234, 1.668, 10.265], [1.888, 4.372, 9.316], [9.042, 3.619, 7.919], [3.614, 4.779, 5.436], [7.008, 1.477, 5.136], [4.868, 5.81, 11.02], [8.846, 6.849, 5.394], [3.081, 2.17, 12.997], [6.499, 0.684, 18.264], [8.65, 8.45, 7.545], [5.913, 5.393, 8.653], [4.174, 0.73, 9.296], [7.753, 1.387, 11.121], [6.987, 2.313, 10.041], [2.294, 1.834, 11.591], [6.161, 5.164, 10.263], [9.554, 7.448, 11.194], [6.14, 3.581, 10.627], [7.038, 2.917, 5.906], [7.761, 9.61, 9.805], [1.665, 5.462, 7.01], [0.958, 8.334, 12.714], [0.485, 6.044, 23.858], [9.511, 8.953, 16.185], [7.832, 4.347, 19.757], [8.125, 7.785, 21.849], [5.405, 0.79, 22.044], [1.524, 0.526, 12.158], [8.17, 2.533, 23.804], [1.549, 9.584, 19.678], [0.48, 2.544, 23.863], [2.51, 7.839, 19.648], [0.982, 8.544, 16.166], [7.795, 7.82, 16.483], [2.653, 4.363, 19.665], [0.478, 9.546, 23.864], [6.878, 4.284, 23.431], [7.995, 7.893, 19.79], [6.688, 6.156, 19.821], [6.886, 9.402, 15.661], [6.08, 6.259, 16.769], [4.024, 2.613, 20.011], [8.126, 4.282, 21.846], [8.17, 9.53, 23.81], [5.405, 4.29, 22.041], [1.627, 7.795, 23.435], [0.155, 0.792, 22.047], [0.005, 2.588, 18.574], [2.875, 7.801, 21.848], [5.638, 2.643, 16.508], [10.054, 5.965, 16.039], [8.125, 0.781, 21.851], [5.405, 7.793, 22.043], [9.324, 2.479, 20.228], [2.52, 0.781, 19.793], [0.153, 7.794, 22.048], [4.29, 2.54, 22.33], [6.876, 7.785, 23.434], [8.97, 7.29, 18.105], [4.175, 7.763, 18.426], [1.625, 0.794, 23.438], [8.175, 6.029, 23.804], [9.541, 2.539, 22.332], [6.339, 4.283, 18.266], [5.729, 2.538, 23.858], [2.921, 9.546, 23.808], [3.936, 0.762, 18.08], [7.742, 4.215, 15.315], [5.455, 2.42, 18.51], [8.039, 0.722, 19.718], [10.449, 5.924, 18.377], [9.193, 1.123, 18.005], [4.042, 5.928, 20.184], [5.344, 9.562, 18.728], [2.876, 4.292, 21.845], [2.926, 6.045, 23.799], [2.923, 2.548, 23.807], [9.543, 6.038, 22.332], [3.868, 4.788, 17.961], [9.269, 6.0, 20.201], [1.466, 2.546, 20.017], [9.539, 9.541, 22.336], [6.874, 0.785, 23.436], [3.996, 9.664, 20.223], [5.732, 6.038, 23.855], [4.293, 6.041, 22.326], [1.243, 4.238, 18.039], [0.155, 4.289, 22.047], [9.208, 9.533, 20.174], [1.545, 1.338, 17.758], [1.63, 4.292, 23.433], [4.288, 9.542, 22.334], [5.728, 9.538, 23.862], [2.876, 0.799, 21.852], [2.561, 9.595, 16.755], [2.74, 4.974, 15.954], [8.681, 0.496, 15.775], [5.99, 8.387, 13.759], [1.454, 6.054, 19.876], [6.688, 9.57, 20.198], [5.262, 6.146, 18.586], [9.298, 5.387, 12.908], [1.148, 2.95, 11.334], [7.8, 6.92, 14.657], [4.797, 4.499, 14.935], [6.857, 2.513, 19.963], [6.166, 4.446, 16.206], [0.818, 10.428, 14.937], [8.91, 5.511, 14.713], [5.062, 2.315, 14.217], [2.144, 0.514, 13.921], [2.015, 7.402, 14.849], [9.203, 4.202, 18.272], [6.699, 8.218, 18.166]]}, "structure_after_r2SCAN": {"cell_angstrom": [10.5, 10.5, 29.0], "elements": "O O Si O O Si O O O O Si Si O Si O O Si Si Si O Si O O O Si Si O O O O Si Si O O O O Si O O O O O Si O Si Si O Si O O O O Si O O O O O O O O Si O Si Si Si O O Si O O O O O Hf O O O O O O Hf Hf Hf Hf O Hf Hf O O O O O O O Hf O Hf O O O O O O Hf O Hf Hf O O Hf O Hf O O O O O Hf Hf Hf O O Hf O O O Hf O O O Hf Hf O O Hf O O O O Hf Hf O O O Pb Pb Pb O O Ti O O O O O Ti O Ti Pb Ti O O O", "tags": "10011100110111100111001010010100011010000001010000110001011001111111010121122121211112211111222221211221122211222122111111112222111221221211222211111111111111111111", "positions_angstrom": [[10.167, 5.1, 10.478], [4.109, 6.675, 7.265], [1.584, 4.051, 7.788], [9.478, 10.033, 11.719], [7.561, 5.858, 10.786], [1.155, 4.516, 10.717], [2.352, 7.379, 5.512], [8.678, 5.124, 7.405], [5.699, 1.37, 9.518], [8.276, 3.164, 9.335], [1.629, 8.667, 6.232], [9.103, 6.008, 11.33], [3.148, 1.624, 15.394], [2.303, 8.717, 9.354], [3.19, 9.636, 13.684], [1.655, 8.47, 7.858], [7.398, 9.168, 8.321], [3.362, 6.463, 11.215], [7.931, 10.306, 11.279], [1.313, 7.731, 17.767], [3.836, 0.393, 6.09], [2.869, 3.189, 7.32], [2.179, 5.413, 11.603], [0.127, 3.354, 7.624], [2.764, 0.947, 16.818], [7.943, 5.652, 6.041], [7.91, 9.407, 5.221], [0.98, 9.146, 10.175], [6.96, 10.434, 7.401], [2.887, 7.305, 9.923], [5.672, 6.67, 7.685], [6.789, 10.482, 5.78], [5.194, 10.15, 5.54], [3.547, 9.767, 9.637], [3.448, 7.38, 12.551], [5.534, 3.272, 6.446], [0.003, 8.825, 11.417], [0.074, 8.82, 5.744], [6.182, 8.06, 8.38], [6.534, 6.389, 6.353], [7.602, 4.289, 5.169], [2.514, 9.981, 5.838], [3.943, 3.288, 6.09], [6.892, 9.778, 12.35], [9.007, 8.393, 5.947], [2.38, 8.243, 13.407], [3.984, 0.674, 7.695], [2.973, 6.073, 6.259], [8.116, 2.613, 7.072], [3.692, 1.853, 5.336], [3.18, 1.748, 10.181], [1.891, 4.401, 9.307], [9.042, 3.619, 7.919], [3.614, 4.779, 5.436], [7.008, 1.477, 5.136], [4.852, 5.861, 11.014], [8.846, 6.849, 5.394], [3.107, 2.288, 12.888], [6.527, 0.978, 18.186], [8.65, 8.45, 7.545], [5.913, 5.393, 8.653], [4.157, 0.781, 9.29], [7.725, 1.423, 11.123], [6.971, 2.361, 10.051], [2.273, 1.935, 11.525], [6.152, 5.21, 10.269], [9.55, 7.541, 11.116], [6.148, 3.633, 10.661], [7.038, 2.917, 5.906], [7.76, 9.642, 9.792], [1.665, 5.462, 7.01], [0.952, 8.418, 12.673], [0.496, 6.346, 23.79], [9.501, 9.244, 16.133], [7.84, 4.635, 19.692], [8.137, 8.087, 21.781], [5.416, 1.092, 21.976], [1.529, 0.625, 12.11], [8.181, 2.835, 23.735], [1.562, 9.888, 19.617], [0.491, 2.846, 23.795], [2.529, 8.145, 19.578], [0.97, 8.814, 16.119], [7.815, 8.072, 16.433], [2.665, 4.654, 19.605], [0.489, 9.849, 23.796], [6.889, 4.587, 23.363], [8.01, 8.199, 19.728], [6.703, 6.444, 19.76], [6.868, 9.655, 15.646], [6.078, 6.54, 16.698], [4.038, 2.907, 19.943], [8.137, 4.584, 21.777], [8.181, 9.832, 23.741], [5.416, 4.592, 21.973], [1.639, 8.097, 23.367], [0.166, 1.094, 21.979], [0.019, 2.886, 18.503], [2.887, 8.103, 21.78], [5.629, 2.925, 16.444], [10.005, 6.269, 15.981], [8.137, 1.084, 21.783], [5.416, 8.095, 21.975], [9.339, 2.775, 20.156], [2.538, 1.076, 19.729], [0.164, 8.097, 21.98], [4.301, 2.842, 22.262], [6.887, 8.087, 23.366], [8.999, 7.595, 18.052], [4.193, 8.052, 18.359], [1.637, 1.097, 23.37], [8.186, 6.331, 23.736], [9.552, 2.841, 22.264], [6.348, 4.573, 18.202], [5.74, 2.84, 23.79], [2.932, 9.848, 23.74], [3.956, 1.044, 17.999], [7.727, 4.482, 15.268], [5.469, 2.709, 18.448], [8.053, 1.024, 19.648], [10.461, 6.224, 18.355], [9.21, 1.42, 17.937], [4.065, 6.222, 20.119], [5.373, 9.852, 18.65], [2.888, 4.595, 21.777], [2.937, 6.347, 23.731], [2.934, 2.85, 23.738], [9.554, 6.341, 22.264], [3.886, 5.074, 17.901], [9.282, 6.301, 20.14], [1.476, 2.839, 19.948], [9.55, 9.844, 22.267], [6.886, 1.087, 23.367], [4.012, 9.964, 20.144], [5.744, 6.34, 23.787], [4.304, 6.344, 22.258], [1.257, 4.544, 17.979], [0.166, 4.592, 21.979], [9.218, 9.833, 20.103], [1.574, 1.658, 17.663], [1.642, 4.594, 23.365], [4.3, 9.844, 22.265], [5.739, 9.84, 23.793], [2.887, 1.101, 21.783], [2.547, 9.865, 16.714], [2.714, 5.23, 15.916], [8.619, 0.761, 15.731], [5.903, 8.579, 13.813], [1.48, 6.349, 19.831], [6.696, 9.867, 20.126], [5.272, 6.434, 18.539], [9.302, 5.538, 12.864], [1.097, 3.033, 11.32], [7.782, 7.181, 14.581], [4.773, 4.762, 14.876], [6.866, 2.806, 19.896], [6.149, 4.737, 16.141], [0.842, 10.638, 14.866], [8.887, 5.771, 14.654], [5.07, 2.576, 14.169], [2.185, 0.67, 13.857], [2.009, 7.601, 14.85], [9.215, 4.504, 18.217], [6.716, 8.484, 18.106]]}, "run_times": ["melt and quench of 2 cells with the learned potential PET-MAD, 64 runs (164 atoms): 3,334 to 6,077 s each on 4 vCPUs (AMD EPYC).", "r²SCAN relaxation, 127 runs (164 atoms): 115 to 1,108 s each on 16 vCPUs (AMD EPYC, Intel Xeon).", "HSE06 single point, 4 runs (164 atoms): 477 to 693 s each on 16 vCPUs (AMD EPYC)."]}